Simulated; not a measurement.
{"formula": "Y3IrO6", "space_group": "R-3", "property": "point defect", "of": {"defect": "F on O's site", "site": ["O", "18f", 0.0366, 0.2094, 0.4017]}, "method": {"name": "HSE06 supercell at one k-point, with the atoms held where r²SCAN left them after a search in PBEsol, and corrected for its size", "program": "VASP 6.6.1, with our DFT code for the band gap and the permittivities, and pydefect 0.10.1 for the correction", "known_error": "Twenty donors' levels were 0.13 eV from measured ones on average, but the eight deeper than 0.1 eV were 0.3 off and the worst 1.2."}, "notes": ["Only the nearest neighbours are listed, so longer bonds may be left out.", "In such a compound of Ir, HSE06's gap may be too wide as well as too narrow, and the levels' depths err with it.", "The remaining notes are on the crystal's structure and ground state.", "In our tests on compounds of Rh, Ir, Pd, Pt or Au with oxygen or a halogen, the gap in r²SCAN was typically 30 to 50% narrower than HSE06's, which may itself be too wide.", "With spin–orbit coupling a gap in r²SCAN is usually too narrow, so it needn't be nearer the real one than the gap without."], "caution": "Some of these results are doubtful; see the notes after them.", "structure": {"cell": {"a": 9.669, "c": 9.996}, "sites": [["Y", "18f", 0.0464, 0.267, 0.1865], ["Ir", "3a", 0, 0, 0], ["Ir", "3b", 0, 0, 0.5], ["O", "18f", 0.0305, 0.197, 0.8939], ["O", "18f", 0.0366, 0.2094, 0.4017]], "relaxed_in": "r²SCAN", "starting_structure": "a calculated one from the Alexandria database"}, "values": {"host_band_gap_eV": 3.85, "stable_charges": [1, 0, -1], "transition_levels": [{"charges": "+1/0", "above_valence_band_eV": 1.76, "below_conduction_band_eV": 2.09}, {"charges": "0/-1", "above_valence_band_eV": 2.19, "below_conduction_band_eV": 1.66}]}, "ground_state": {"method": "r²SCAN", "program": "our DFT code", "energy_above_hull_meV_per_atom": 78, "magnetic_order": "none"}, "notes_on_the_results": {"notes": ["Charges from +1 to −1 were calculated, in a supercell of 60 atoms whose images lie 9.7 Å apart. There, at one mean-value k-point, away from Γ, VASP relaxed 13 defect structures with PBEsol, and then, with r²SCAN, the best at each charge that the defect held. A relaxation stops, often at its first step in the second functional, once it is predicted to gain under 4 meV more in the first or 8 meV in the second, and that gain is counted. One that runs out of steps may have up to 50 meV left. The size correction (after Kumagai and Oba) uses a static permittivity of 13.2 to 13.6 by axis. Of two sites it is on the one that is lowest at a charge of +1, by 0.54 eV in PBEsol. Its other charges were started only there, and on another site its levels may differ.", "VASP then ran HSE06 on three of the defect's structures and on the perfect cell, with the atoms held. Those are the states that were stable in r²SCAN or might become so, and the hybrid hasn't tested any other charge. The valence-band top is the perfect cell's highest level, moved by r²SCAN's step from its k-point to the true top, and the gap of 3.9 eV is HSE06's by our DFT code. These values leave out spin–orbit coupling, which narrows the ground state's gap by 0.21 eV.", "As the Fermi level rises through the gap, the defect's charge goes from +1 to 0, then −1. (+1/0) lies 1.76 eV above the valence-band top and 2.09 eV below the conduction-band bottom. (0/−1) lies 2.19 eV above the valence-band top and 1.66 eV below the conduction-band bottom.", "Counting from the valence-band top, the study from r²SCAN's energies, in the same gap, has (+1/0) at 1.85 eV; (0/−1) at 1.88 eV.", "At a charge of +1, it has 1 Ir at 2.22 Å, 3 Y at 2.36 to 2.49 Å and 1 O at 2.70 Å, where O had 1 Ir at 2.11 Å, 3 Y at 2.21 to 2.33 Å and 1 O at 2.71 Å. At a charge of 0, with one unpaired electron and 85% of the atoms' spin on one Ir, it has 3 Y at 2.22 to 2.37 Å, 1 O at 2.60 Å and 1 Ir at 2.69 Å, where O had 1 Ir at 2.11 Å and 3 Y at 2.21 to 2.33 Å, and lies 0.5 Å off the site. At a charge of −1, it has 3 Y at 2.19 to 2.35 Å and 3 O at 2.42 to 2.60 Å, where O had 1 Ir at 2.11 Å and 3 Y at 2.21 to 2.33 Å (of which 1 Ir is now 3.45 Å away), and lies 1.7 Å off the site.", "At a charge of −1 at least one starting structure didn't settle, or rearranged the whole cell, and is left out."]}, "run_times": {"this_property": ["Our DFT code, r²SCAN single point (20 atoms, 54 k-points): 11 s on 4 vCPUs (Intel Xeon 6975P-C).", "Our DFT code, HSE06 single point with band energies (20 atoms, 54 k-points, bands at 1 k-point): 72 s on 16 vCPUs (AMD EPYC).", "Our DFT code, r²SCAN single point with band energies (20 atoms, 81 k-points, bands at 4 k-points): 7 s on 4 vCPUs (AMD EPYC).", "Our DFT code, r²SCAN DFPT Γ-point phonons, permittivity and Born charges with their ground state (20 atoms, 54 k-points, further k-points of its own for the field's response): 2.7 min on 4 vCPUs (Intel Xeon 6975P-C).", "pydefect, finite-size charge corrections, 14 runs: 2 to 4 s each on 4 vCPUs, summing to 36 s.", "Its runs, timed or not, include those on the perfect crystal, and the semilocal search for the defect's structures."]}}